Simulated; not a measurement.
{"formula": "Rb4SrBr6", "space_group": "R-3c", "property": "spin–orbit splittings at the band edges", "method": {"name": "r²SCAN with spin–orbit coupling", "program": "dft", "known_error": "In our tests on 11 semiconductors with no atom heavier than tellurium, r²SCAN's split-off energies were typically 5% under the measured ones (in Carrier and Wei, arXiv:cond-mat/0403409), while its gaps are usually too narrow, and its spin splittings have had only one test against measurement (Sakano et al., arXiv:1205.3005)."}, "notes": ["The bands, and so the gap, were made self-consistent with spin–orbit coupling, with no atom moved.", "The crystal has an inversion, which with time reversal keeps every level twofold, so no band's spins are split.", "The remaining notes are on the crystal's structure and ground state.", "The gap of a halide in r²SCAN+rVV10 is typically 25 to 35% too narrow, by our tests."], "values": {"r²SCAN_gap_without_the_coupling_eV": 4.98, "r²SCAN_gap_with_the_coupling_eV": 4.84, "valence_top_at": "Γ", "conduction_bottom_at": "Γ", "valence_spin_splitting_meV": 0, "valence_spin_splitting_coefficient_α_eV_Å": 0, "conduction_spin_splitting_meV": 0, "conduction_spin_splitting_coefficient_α_eV_Å": 0}, "structure": {"cell": {"a": 13.23, "c": 16.452}, "sites": [["Rb", "6a", 0, 0, 0.25], ["Rb", "18e", 0.378, 0, 0.25], ["Sr", "6b", 0, 0, 0], ["Br", "36f", 0.032, 0.1986, 0.3936]], "relaxed_in": "r²SCAN+rVV10", "starting_structure": "a calculated one from the Alexandria database"}, "ground_state": {"method": "r²SCAN+rVV10", "program": "dft", "energy_above_hull_meV_per_atom": 10, "magnetic_order": "none"}, "notes_on_the_results": {"notes": ["Without the coupling, neither edge is a threefold level that lies clear of the other bands, so no split-off energy is given."]}, "run_times": {"this_property": ["r²SCAN single point, 2 runs (22 atoms): 16 s (3×3×3 k-mesh) and 26 s (54 k-points) on 4 vCPUs (Intel Xeon).", "r²SCAN single point with band energies, 2 runs (22 atoms, 3×3×3 k-mesh): 11 s (bands at 12 k-points) and 17 s (bands at 25 k-points) on 16 vCPUs (Intel Xeon).", "r²SCAN+SOC single point with band energies (22 atoms, 3×3×3 k-mesh, with a search for the band edges over many further k-points): 25 s on 16 vCPUs (Intel Xeon).", "Together these used 17 vCPU-minutes."]}}